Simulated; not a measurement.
{"formula": "Co3InSnS2", "space_group": "R-3m", "property": "point defect", "of": {"defect": "F on S's site"}, "method": {"name": "r²SCAN supercell at one k-point, searched from several starting structures in PBEsol, corrected for its size, and set against HSE06's band edges", "program": "VASP 6.6.1, with our DFT code for the band edges and the permittivity, and pydefect 0.10.1 for the correction", "known_error": "Twenty donors' levels were 0.15 eV from measured ones on average, but the seven deeper than 0.1 eV were 0.4 off and the worst 1.4; formation energies were 0.5 eV off for Schottky and Frenkel pairs, nearly all in halides, and a like calculation of neutral oxygen vacancies was 0.8 eV off."}, "notes": ["Charges from +1 to −1 were calculated, in a supercell of 56 atoms whose images lie 10.5 Å apart. There, at one mean-value k-point, away from Γ, VASP relaxed nine defect structures with PBEsol, and then, with r²SCAN, the best at each charge that the defect held. A relaxation stops, often at its first step in the second functional, once it is predicted to gain under 4 meV more in the first or 8 meV in the second, and that gain is counted. One that runs out of steps may have up to 50 meV left. The size correction (after Kumagai and Oba) uses a static permittivity of 51 to 52 by axis.", "F₂ is taken as no richer than at 1000 K and 1 bar, and all else is at 0 K.", "Only the nearest neighbours are listed, so longer bonds may be left out. HSE06 may make the gap of a non-magnetic compound of Co far too wide, as it does pyrite's by over 1 eV, so levels may lie nearer one edge or both than is given. The edges' error also passes into the formation energies of charged states, and of those with a shallow or localised carrier.", "The remaining notes are on the crystal's structure and ground state.", "r²SCAN puts the magnetic metals Cr, Fe and Co too low in energy beside many of their compounds, so this crystal's energy above the hull may be too high."], "caution": "Some of these results are doubtful; see the notes after them.", "structure": {"cell": {"a": 5.252, "c": 13.528}, "sites": [["Co", "9d", 0.5, 0, 0.5], ["In", "3a", 0, 0, 0], ["Sn", "3b", 0, 0, 0.5], ["S", "6c", 0, 0, 0.279]], "relaxed_in": "r²SCAN", "starting_structure": "a calculated one from the Materials Project"}, "values": {"host_band_gap_eV": 0.72, "stable_charges": [1, 0], "further_charges_may_be_stable": true, "transition_levels": [{"charges": "+1/0", "above_valence_band_eV": null, "below_conduction_band_eV": null}], "formation_energy_with_fermi_level_at_valence_band_top_eV": {"+1": 1.4, "0": null}, "formation_energy_with_fermi_level_in_mid_gap_eV": 1.76, "growth_for_these_energies": {"favours_the_defect": "most", "chemical_potentials_from_elements_at_0_K_eV": {"F": -3.59, "S": -1.02}, "in_equilibrium_with": ["the phases into which the crystal would decompose, in its place", "elemental Co", "solid CoS from our own calculations", "solid Co₂Sn₃S₃ from Alexandria", "solid In₄SnS₄ from the Materials Project", "solid InF₃ from the Materials Project"]}}, "ground_state": {"method": "r²SCAN", "program": "our DFT code", "energy_above_hull_meV_per_atom": 34, "magnetic_order": "none"}, "notes_on_the_results": {"notes": ["Aligned by the mean electrostatic potential, HSE06's valence-band top lies 0.36 eV below r²SCAN's, and its conduction-band bottom 0.12 eV above r²SCAN's, whose gap is 0.24 eV with the supercell's settings. These values leave out spin–orbit coupling, which hardly changes the ground state's gap. Unless it is said below, a deep level stays put while those edges move, so its depth changes by that edge's shift.", "The level (+1/0) isn't settled: at a charge of 0, the search for a trapped electron found only one that is spread over many atoms, whose depth this method can't give. It isn't known whether the defect can turn negative.", "At a charge of +1, it has 3 Co at 2.05 Å, where S had 3 Co at 2.15 Å.", "These energies put the crystal 34 meV per atom above its competing phases of other formulas, so it is taken as level with them, which narrows the chemical potentials' range or fixes them.", "At a charge of −1 the extra electrons spread widely from each of the search's usual starting structures that settled in PBEsol, whose conduction band lies too low. A DX centre isn't ruled out.", "These numbers aren't settled, and are only for information. With the Fermi level at the valence-band top, the formation energy came out at 2.10 eV or less at a charge of 0. A bound isn't a run's energy, but that of the next charge with a weakly bound carrier added.", "The remaining notes are on the crystal's structure and ground state.", "In r²SCAN, a gap as narrow as this crystal's is often half the real one, or less."]}, "run_times": {"this_property": ["Our DFT code, r²SCAN single point (7 atoms, 108 k-points): 7 s on 4 vCPUs (AMD EPYC).", "Our DFT code, HSE06 single point with band energies, 2 runs (7 atoms, 5×5×5 k-mesh): 35 s (bands at 3 k-points) and 49 s (bands at 5 k-points) on 16 vCPUs (AMD EPYC).", "Our DFT code, HSE06 single point (7 atoms, 5×5×5 k-mesh): 21 s on 16 vCPUs (AMD EPYC).", "Our DFT code, r²SCAN single point with band energies (7 atoms, 6×6×6 k-mesh, bands at 4 k-points): 7 s on 4 vCPUs (AMD EPYC).", "Our DFT code, r²SCAN DFPT Γ-point phonons, permittivity and Born charges with their ground state (7 atoms, 7×7×7 k-mesh, further k-points of its own for the field's response): 45 s on 16 vCPUs (AMD EPYC).", "pydefect, finite-size charge corrections, 8 runs: 2 to 3 s each on 4 vCPUs, summing to 18 s.", "Its runs, timed or not, include those on the perfect crystal, and any on an element, but not those behind its hull of competing phases."]}}